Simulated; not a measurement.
{"formula": "PdSnSe2", "space_group": "Pmn2_1", "property": "Mössbauer parameters", "of": {"nucleus": "119Sn"}, "method": {"name": "r²SCAN", "program": "dft", "known_error": "In our tests its isomer shifts missed 27 measured ones by 0.12 mm/s on average, and its splittings were typically a quarter off, and too large for tin(II)."}, "notes": ["The parameters are for atoms at rest. Velocities are for the γ ray of 23.87 keV. The splitting has the sign of eQVzz, for the excited level's tabulated quadrupole moment Q of −132 mb (Stone, IAEA, INDC(NDS)-0833, 2021).", "The isomer shift is against CaSnO₃ or SnO₂, from the density at the nucleus by a straight line that is fitted to the measured shifts of 27 sites. How well it ranks similar crystals hasn't been tested.", "Spin–orbit coupling is left out, which can move the gradients at and beside Sn. In our tests it moved some heavy elements' by next to nothing, and Bi's in Bi₂Se₃ by over half."], "values": {"sites": {"Sn": {"isomer_shift_mm_per_s": 2.36, "quadrupole_splitting_mm_per_s": -0.62, "Vzz_1e21_V_per_m2": 7.44, "asymmetry": 0.18, "Vzz_axis": "towards a neighbouring Se"}}}, "structure": {"cell": {"a": 4.009, "b": 8.708, "c": 5.053}, "sites": [["Pd", "2a", 0, 0.1766, 0], ["Sn", "2a", 0, 0.709, 0.1707], ["Se", "2a", 0, 0.3969, 0.3156], ["Se", "2a", 0, 0.9325, 0.7632]], "relaxed_in": "r²SCAN", "starting_structure": "a calculated one from the Alexandria database"}, "ground_state": {"method": "r²SCAN", "program": "dft", "energy_above_hull_meV_per_atom": 39, "magnetic_order": "none"}, "notes_on_the_results": {"notes": ["By Löwdin's projections, Sn's valence shell holds 1.56 s and 2.09 p electrons, of which the p orbital along the axis of Vzz holds 0.63 electrons, and the two across it 0.73 each on average. These counts move charge from anions to cations, so they compare only between sites with like neighbours, and to about 0.03 electron. In our tests an imbalance of under 0.2 electron followed the gradient poorly. In a few test crystals an s electron was worth about +3.6 mm/s of shift, and a p electron −0.4."]}, "run_times": {"this_property": ["r²SCAN single point with electric field gradients, 2 runs (8 atoms): 19 s (1,080 k-points) and 35 s (2,240 k-points) on 16 vCPUs (AMD EPYC).", "r²SCAN single point (8 atoms, 504 k-points): 42 s on 4 vCPUs (AMD EPYC).", "Together these used 17 vCPU-minutes."]}}